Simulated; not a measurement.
{"formula": "YScO3", "space_group": "Pnma", "property": "pair of antisites", "of": {"defect": "Sc and Y on each other's sites", "charge": 0}, "method": {"name": "r²SCAN supercell, relaxed in a fixed cell", "program": "dft", "known_error": "It wasn't checked against measurement; in seven tests a larger cell changed it by up to 0.34 eV, and may change it by more where the two atoms aren't neighbours or leave their sites."}, "notes": ["Two nearby atoms of unlike elements, from among Sc and Y, were exchanged in a supercell of 80 atoms that repeats every 10.8 Å, and all atoms were relaxed in the fixed cell.", "Only the neutral defect was calculated, though in a crystal with a gap a charged one may cost less.", "The remaining notes are on the crystal's structure and ground state.", "The gap in r²SCAN is typically 20 to 30% too narrow, by our tests."], "structure": {"cell": {"a": 5.712, "b": 7.911, "c": 5.421}, "sites": [["Y", "4c", 0.0631, 0.25, 0.4803], ["Sc", "4a", 0, 0, 0], ["O", "4c", 0.4433, 0.25, 0.6292], ["O", "8d", 0.1939, 0.5677, 0.691]], "relaxed_in": "r²SCAN", "starting_structure": "a calculated one from the Materials Project"}, "values": {"energy_to_exchange_two_nearby_atoms_eV": 1.27}, "ground_state": {"method": "r²SCAN", "program": "dft", "energy_above_hull_meV_per_atom": 15, "magnetic_order": "none"}, "notes_on_the_results": {"notes": ["The cheapest pair is Sc–Y (3.29 Å), whose exchange takes 1.27 eV.", "The mean distance to the atoms that were nearest to each site goes from 2.10 to 2.22 Å with Y on Sc's site (6 O) and from 2.26 to 2.12 Å with Sc on Y's site (4 O, which end at 2.03 to 2.24 Å). The distances that shorten by 0.4 Å or more, to under 3.6 Å, are 1 O–Y from 2.86 to 2.42 Å and 1 O–Sc from 2.86 to 2.39 Å.", "The crystal's gap in r²SCAN is 5.06 eV, and the swap leaves no level deep in it, and no free electrons or holes. Its empty levels lie down to about 0.3 eV under the conduction band.", "A learned potential (PET-OMat) gave DFT its first guesses, and found no other low minimum by pushing the atoms around this pair, leaving aside any in which it goes back. Also relaxed: Sc–Y (3.19 Å), 0.05 eV higher; Sc–Y (3.46 Å), 0.07 eV higher."]}, "run_times": {"this_property": ["The learned potential PET-OMat, relaxations of a supercell with an antisite pair (80 atoms, 3 defect positions): 57 s on 16 vCPUs (AMD EPYC).", "r²SCAN relaxation in a fixed cell, 4 runs (80 atoms, 8 k-points): from 31 s (5 steps) to 44 s (6 steps) on 16 vCPUs (AMD EPYC), summing to 2.5 min.", "r²SCAN single point, 9 runs (80 atoms): from 25 s (16 k-points) to 44 s (8 k-points, spin-polarised) on 16 vCPUs (AMD EPYC), summing to 5.3 min.", "r²SCAN single point, 2 runs (20 atoms): 8 s (32 k-points) and 10 s (64 k-points) on 4 vCPUs (AMD EPYC).", "Together these used 2.4 vCPU-hours.", "Its runs, timed or not, include those on the perfect crystal."]}}